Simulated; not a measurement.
{"formula": "CsAu(NH3)", "space_group": "C2/c", "property": "Mössbauer parameters", "of": {"nucleus": "197Au"}, "method": {"name": "r²SCAN", "program": "dft", "known_error": "Those of linear gold(I) were 11 to 38% too small, and those of square-planar gold(III) up to 1.9 mm/s off, most of all where the measured one is near zero."}, "notes": ["Spin–orbit coupling is left out, which can move the gradients at and beside Au. In our tests it moved some heavy elements' by next to nothing, and Bi's in Bi₂Se₃ by over half.", "The line was fitted to shifts from −1.47 to +2.45 mm/s, so one outside that range may be further off.", "The remaining notes are on the crystal's structure and ground state.", "A crystal with this formula and space group has been made, but this one began from another, predicted structure, and needn't have the same arrangement of atoms."], "structure": {"cell": {"a": 7.624, "b": 7.011, "c": 16.614, "beta": 103.01}, "sites": [["Cs", "8f", 0.0731, 0.1244, 0.3949], ["Au", "8f", 0.099, 0.3746, 0.951], ["N", "8f", 0.2233, 0.2686, 0.751], ["H", "8f", 0.1204, 0.2953, 0.7007], ["H", "8f", 0.173, 0.2939, 0.8023], ["H", "8f", 0.2475, 0.1257, 0.7506]], "relaxed_in": "r²SCAN", "starting_structure": "a calculated one from the Alexandria database"}, "values": {"sites": {"Au": {"isomer_shift_mm_per_s": null, "quadrupole_splitting_mm_per_s": 1.91, "Vzz_1e21_V_per_m2": 16.9, "asymmetry": 0.65, "Vzz_axis": "at 83° to its shortest bond (to H)"}}}, "ground_state": {"method": "r²SCAN", "program": "dft", "energy_above_hull_meV_per_atom": 12, "magnetic_order": "none"}, "notes_on_the_results": {"notes": ["The parameters are for atoms at rest. Velocities are for the γ ray of 77.3 keV. The splitting has the sign of eQVzz, for the ground level's tabulated quadrupole moment Q of +547 mb (Stone, IAEA, INDC(NDS)-0833, 2021).", "At Au the isomer shift comes out as +7.07 mm/s.", "By Löwdin's projections in the DFT code, Au's d orbitals hold 9.82 electrons, and dxy + dx²−y² − (dxz + dyz)/2 − dz² is +0.01, with z along the axis of Vzz. These counts move charge from anions to cations, so they compare only between sites with like neighbours, and to about 0.03 electron. A positive imbalance makes Vzz more positive, but uneven p orbitals, which aren't counted, often outweigh it.", "The isomer shift is against a source in Pt, from the density at the nucleus by a straight line that is fitted to the measured shifts of 12 sites. It misses those by nearly a fifth of their range, so the shift isn't given as a value.", "The remaining notes are on the crystal's structure and ground state.", "At its size, the gap in r²SCAN is typically 20 to 40% too narrow, by our tests, and can be under half the real one."]}, "run_times": {"this_property": ["r²SCAN single point with electric field gradients (24 atoms, 98 k-points): 52 s on 4 vCPUs (Intel Xeon).", "r²SCAN single point (24 atoms, 98 k-points): 10 s on 16 vCPUs (Intel Xeon).", "Together these used 6.1 vCPU-minutes."]}}